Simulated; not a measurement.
{"series": "Core levels after a step on several surfaces: ZnEt₂ binds at X–H and loses Et as C₂H₆", "what_changes": "the surface", "about": "These values are gathered from the members' own records, and the series may have further members that aren't given here. A pair of members is compared in the methods that have both. The methods disagree on it if two put it in opposite orders, each by more than any stated margin, and it's otherwise too close to tell if one is within that margin. Signs are counted likewise. A percentage is null where the mean size is within the margin. Agreement between methods doesn't show that they're right.", "quantities": [{"quantity": "Zn 2p3/2 binding energy from the clean face's vacuum level, in eV", "methods_and_checks": ["Plane-wave PAW DFT in VASP 6.6.1, as the difference of total energies with and without a core hole, corrected on a surface for the hole's periodic images. Each functional takes the same structure, which r²SCAN+rVV10 in our DFT code relaxed, mostly from a learned potential's proposal. Each element's binding energies are tied to one measured line, so the functionals' agreement on their size shows little, and it's their changes between members that test them. The runs have a frozen core, and on our test molecules r²SCAN's 2p shifts of Al, Si, P and S were on average 6 to 7% larger than all-electron PySCF's, by up to 0.6 eV, and some metals' were off by as large a share or more. A small shift whose initial- and final-state parts nearly cancel can be off by a larger one. A member with unlike atoms of an element gives the sort that its note names. Unless the quantity names an element, that atom can be of another element from one member to the next, as the one that binds comes first. Outside metals each face has its own zero, its vacuum level, so a change of binding energy between faces includes that of their potentials, and spectra wouldn't show it as it stands. Members can differ in their site and coverage, and their own records have the known errors."], "members": [{"member": "AlN(10-10), with one NH₂ on each top Al and one H on each top N", "note": "2p3/2 of Zn in C2H5Zn, bonded to C, and to 2 N of the surface; its sort is unchecked against measurements", "r²SCAN": 1026.1, "HSE06": 1026.13, "PBEsol": 1025.97}, {"member": "GaAs(110), with one OH on each top Ga and one H on each top As", "note": "2p3/2 of Zn in C2H5Zn, bonded to C, and to 2 O of the surface; its sort is unchecked against measurements", "r²SCAN": 1026.14, "HSE06": 1026.17, "PBEsol": 1026.09}, {"member": "GaN(0001), with OH on three in four of the top Ga atoms and H₂O on the rest", "note": "2p3/2 of Zn in C2H5Zn, bonded to C, and to 3 O of the surface; its own record has a doubt; its sort is unchecked against measurements", "r²SCAN": 1025.95, "HSE06": 1026.02, "PBEsol": 1025.87}, {"member": "Ge(100)-(2×1), with one H on each dimer atom", "note": "2p3/2 of Zn in C2H5Zn, bonded to C, and to Ge of the surface; its sort is unchecked against measurements", "r²SCAN": 1027.06, "HSE06": 1027.1, "PBEsol": 1026.95}, {"member": "Ge(100)-(2×1), with one OH and one H on each dimer, and every OH on the same side of the row", "note": "2p3/2 of Zn in C2H5Zn, bonded to C, and to 2 O of the surface; its sort is unchecked against measurements", "r²SCAN": 1026.63, "HSE06": 1026.66, "PBEsol": 1026.55}, {"member": "Ge(100)-(2×1), with one SH and one H on each dimer, and every SH on the same side of the row", "note": "2p3/2 of Zn in C2H5Zn, bonded to C, and to 2 S of the surface; its sort is unchecked against measurements", "r²SCAN": 1026.92, "HSE06": 1026.94, "PBEsol": 1026.8}, {"member": "Si₀.₅Ge₀.₅(100), with OH on each dimer's Si and H on its Ge, on alternate sides of the row", "note": "2p3/2 of Zn in C2H5Zn, bonded to C, and to O of the surface; its sort is unchecked against measurements", "r²SCAN": 1027.54, "HSE06": 1027.59, "PBEsol": 1027.42}, {"member": "Si₀.₅Ge₀.₅(100)-(2×1), with one H on each dimer atom", "note": "2p3/2 of Zn in C2H5Zn, bonded to C, and to Si of the surface; its sort is unchecked against measurements", "r²SCAN": 1027.08, "HSE06": 1027.11, "PBEsol": 1026.97}, {"member": "amorphous Al₂O₃ with 7.2 OH per nm²", "note": "2p3/2 of Zn in C2H5Zn, bonded to C, and to 2 O of the surface; its sort is unchecked against measurements", "r²SCAN": 1027.68, "HSE06": 1027.75, "PBEsol": 1027.57}, {"member": "amorphous HfO₂ with 6.7 OH per nm²", "note": "2p3/2 of Zn in C2H5Zn, bonded to C, and to 2 O of the surface; its sort is unchecked against measurements", "r²SCAN": 1026.46, "HSE06": 1026.54, "PBEsol": 1026.35}, {"member": "amorphous InGaZnO₄ with 6.9 OH per nm²", "note": "2p3/2 of Zn in C2H5Zn, bonded to C, and to 2 O of the surface; its sort is unchecked against measurements", "r²SCAN": 1026.87, "HSE06": 1026.95, "PBEsol": 1026.78}, {"member": "chlorinated α-Al₂O₃(0001), with 5.1 terminal Cl and 5.1 bridging OH per nm²", "note": "2p3/2 of Zn in C2H5Zn, bonded to C, and to 2 O of the surface; its sort is unchecked against measurements", "r²SCAN": 1028.94, "HSE06": 1028.98, "PBEsol": 1028.66}, {"member": "diamond(111), with one H on each top C atom", "note": "2p3/2 of Zn in C2H5Zn, bonded to C, and to C of the surface; its sort is unchecked against measurements", "r²SCAN": 1026.36, "HSE06": 1026.35, "PBEsol": 1026.26}, {"member": "hydroxylated anatase TiO₂(001), with 4.7 terminal OH per nm²", "note": "2p3/2 of Zn in C2H5Zn, bonded to C, and to 2 O of the surface; its sort is unchecked against measurements", "r²SCAN": 1027.39, "HSE06": 1027.44, "PBEsol": 1027.31}, {"member": "hydroxylated bixbyite Y₂O₃(111), with 3.1 bridging OH per nm²", "note": "2p3/2 of Zn in C2H5Zn, bonded to C, and to 2 O of the surface; its sort is unchecked against measurements", "r²SCAN": 1025.94, "HSE06": 1025.98, "PBEsol": 1025.88}, {"member": "hydroxylated hexagonal La₂O₃(0001), with 10.0 OH per nm²", "note": "2p3/2 of Zn in C2H5Zn, bonded to C, and to 3 O of the surface; its own record has a doubt; its sort is unchecked against measurements. Its energy was slow to settle, as La₂O₃'s is without a hole too.", "r²SCAN": 1024.91, "HSE06": 1024.98, "PBEsol": 1024.83}, {"member": "hydroxylated monoclinic HfO₂(-111), with 2.3 terminal OH and 2.3 bridging OH per nm²", "note": "2p3/2 of Zn in C2H5Zn, bonded to C, and to 2 O of the surface; its sort is unchecked against measurements", "r²SCAN": 1026.84, "HSE06": 1026.89, "PBEsol": 1026.75}, {"member": "hydroxylated monoclinic HfO₂(-111), with 2.3 terminal OH, 2.3 bridging OH and 2.3 H₂O per nm²", "note": "2p3/2 of Zn in C2H5Zn, bonded to C, and to 3 O of the surface; its sort is unchecked against measurements", "r²SCAN": 1026.21, "HSE06": 1026.26, "PBEsol": 1026.13}, {"member": "hydroxylated monoclinic HfO₂(001), with 7.6 bridging OH per nm²", "note": "2p3/2 of Zn in C2H5Zn, bonded to C, and to 3 O of the surface; its sort is unchecked against measurements", "r²SCAN": 1026.36, "HSE06": 1026.41, "PBEsol": 1026.28}, {"member": "hydroxylated monoclinic ZrO₂(-111), with 2.3 terminal OH, 2.3 bridging OH and 2.3 H₂O per nm²", "note": "2p3/2 of Zn in C2H5Zn, bonded to C, and to 3 O of the surface; its own record has a doubt; its sort is unchecked against measurements", "r²SCAN": 1026.14, "HSE06": 1026.19, "PBEsol": 1026.07}, {"member": "hydroxylated rutile SnO₂(110), with 4.7 terminal OH and 4.7 bridging OH per nm²", "note": "2p3/2 of Zn in C2H5Zn, bonded to C, and to 2 O of the surface; its sort is unchecked against measurements", "r²SCAN": 1027.23, "HSE06": 1027.29, "PBEsol": 1027.13}, {"member": "hydroxylated wurtzite ZnO(0001), with 5.6 bridging OH per nm²", "note": "2p3/2 of Zn in C2H5Zn, bonded to C, and to 2 O of the surface; its own record has a doubt; its sort is unchecked against measurements", "r²SCAN": 1024.8, "HSE06": 1024.87, "PBEsol": 1024.76}, {"member": "hydroxylated wurtzite ZnO(10-10), with 3.0 terminal OH, 3.0 bridging OH and 3.0 H₂O per nm²", "note": "2p3/2 of Zn in C2H5Zn, bonded to C, and to 2 O of the surface; its sort is unchecked against measurements", "r²SCAN": 1026.69, "HSE06": 1026.82, "PBEsol": 1026.55}, {"member": "hydroxylated α-Al₂O₃(0001), with 15.3 bridging OH per nm²", "note": "2p3/2 of Zn in C2H5Zn, bonded to C, and to 3 O of the surface; its sort is unchecked against measurements", "r²SCAN": 1025.62, "HSE06": 1025.65, "PBEsol": 1025.55}, {"member": "zinc-blende ZnS(110), with one H₂S for each top Zn, a third of them split into SH and H", "note": "2p3/2 of Zn in C2H5Zn, bonded to C, and to 3 S of the surface; its sort is unchecked against measurements", "r²SCAN": 1025.91, "HSE06": 1025.92, "PBEsol": 1025.86}, {"member": "β-Si₃N₄(0001) with 6.0 NH₂ and 6.0 NH per nm²", "note": "2p3/2 of Zn in C2H5Zn, bonded to C, and to 2 N of the surface; its sort is unchecked against measurements", "r²SCAN": 1025.36, "HSE06": 1025.37, "PBEsol": 1025.26}, {"member": "β-Si₃N₄(0001) with 6.0 OH and 6.0 NH per nm²", "note": "2p3/2 of Zn in C2H5Zn, bonded to C, and to O of the surface; its sort is unchecked against measurements", "r²SCAN": 1028.55, "HSE06": 1028.59, "PBEsol": 1028.43}], "agreement": {"margin": 0.1, "all methods": {"on_each_member's_sign": {"agree": 27, "disagree": 0}, "on_each_pair's_order": {"agree": 330, "disagree": 0, "too_close_to_tell": 21}}, "HSE06 against r²SCAN": {"on_each_member's_sign": {"agree": 27, "disagree": 0}, "on_each_pair's_order": {"agree": 333, "disagree": 0, "too_close_to_tell": 18}, "mean_difference": 0.047, "mean_absolute_difference_as_percent_of_the_mean_size": 0.0, "mean_absolute_difference_in_changes_between_members_as_percent_of_their_mean_size": 2.8}, "PBEsol against r²SCAN": {"on_each_member's_sign": {"agree": 27, "disagree": 0}, "on_each_pair's_order": {"agree": 332, "disagree": 0, "too_close_to_tell": 19}, "mean_difference": -0.0981, "mean_absolute_difference_as_percent_of_the_mean_size": 0.0, "mean_absolute_difference_in_changes_between_members_as_percent_of_their_mean_size": 3.9}}}, {"quantity": "C 1s binding energy from the clean face's vacuum level, in eV", "methods_and_checks": ["Plane-wave PAW DFT in VASP 6.6.1, as the difference of total energies with and without a core hole, corrected on a surface for the hole's periodic images. Each functional takes the same structure, which r²SCAN+rVV10 in our DFT code relaxed, mostly from a learned potential's proposal. Each element's binding energies are tied to one measured line, so the functionals' agreement on their size shows little, and it's their changes between members that test them. The runs have a frozen core, and on our test molecules r²SCAN's 2p shifts of Al, Si, P and S were on average 6 to 7% larger than all-electron PySCF's, by up to 0.6 eV, and some metals' were off by as large a share or more. A small shift whose initial- and final-state parts nearly cancel can be off by a larger one. A member with unlike atoms of an element gives the sort that its note names. Unless the quantity names an element, that atom can be of another element from one member to the next, as the one that binds comes first. Outside metals each face has its own zero, its vacuum level, so a change of binding energy between faces includes that of their potentials, and spectra wouldn't show it as it stands. Members can differ in their site and coverage, and their own records have the known errors."], "members": [{"member": "AlN(10-10), with one NH₂ on each top Al and one H on each top N", "note": "1s of C in C2H5Zn, bonded to 2 H, C and Zn; its sort is unchecked against measurements", "r²SCAN": 288.02, "HSE06": 288.02, "PBEsol": 288.12}, {"member": "GaAs(110), with one OH on each top Ga and one H on each top As", "note": "1s of C in C2H5Zn, bonded to 2 H, C and Zn; its sort is unchecked against measurements", "r²SCAN": 288.26, "HSE06": 288.25, "PBEsol": 288.42}, {"member": "GaN(0001), with OH on three in four of the top Ga atoms and H₂O on the rest", "note": "1s of C in C2H5Zn, bonded to 2 H, C and Zn; its own record has a doubt; its sort is unchecked against measurements", "r²SCAN": 287.99, "HSE06": 287.99, "PBEsol": 288.14}, {"member": "Ge(100)-(2×1), with one H on each dimer atom", "note": "1s of C in C2H5Zn, bonded to 2 H, C and Zn; its sort is unchecked against measurements", "r²SCAN": 288.39, "HSE06": 288.39, "PBEsol": 288.52}, {"member": "Ge(100)-(2×1), with one OH and one H on each dimer, and every OH on the same side of the row", "note": "1s of C in C2H5Zn, bonded to 2 H, C and Zn; its sort is unchecked against measurements", "r²SCAN": 288.42, "HSE06": 288.41, "PBEsol": 288.58}, {"member": "Ge(100)-(2×1), with one SH and one H on each dimer, and every SH on the same side of the row", "note": "1s of C in C2H5Zn, bonded to 2 H, C and Zn; its sort is unchecked against measurements", "r²SCAN": 288.41, "HSE06": 288.39, "PBEsol": 288.54}, {"member": "Si₀.₅Ge₀.₅(100), with OH on each dimer's Si and H on its Ge, on alternate sides of the row", "note": "1s of C in C2H5Zn, bonded to 2 H, C and Zn; its sort is unchecked against measurements", "r²SCAN": 288.93, "HSE06": 288.93, "PBEsol": 289.06}, {"member": "Si₀.₅Ge₀.₅(100)-(2×1), with one H on each dimer atom", "note": "1s of C in C2H5Zn, bonded to 2 H, C and Zn; its sort is unchecked against measurements", "r²SCAN": 288.36, "HSE06": 288.37, "PBEsol": 288.5}, {"member": "amorphous Al₂O₃ with 7.2 OH per nm²", "note": "1s of C in C2H5Zn, bonded to 2 H, C and Zn; its sort is unchecked against measurements", "r²SCAN": 289.39, "HSE06": 289.41, "PBEsol": 289.48}, {"member": "amorphous HfO₂ with 6.7 OH per nm²", "note": "1s of C in C2H5Zn, bonded to 2 H, C and Zn; its sort is unchecked against measurements", "r²SCAN": 288.36, "HSE06": 288.37, "PBEsol": 288.45}, {"member": "amorphous InGaZnO₄ with 6.9 OH per nm²", "note": "1s of C in C2H5Zn, bonded to 2 H, C and Zn; its sort is unchecked against measurements", "r²SCAN": 288.65, "HSE06": 288.68, "PBEsol": 288.77}, {"member": "chlorinated α-Al₂O₃(0001), with 5.1 terminal Cl and 5.1 bridging OH per nm²", "note": "1s of C in C2H5Zn, bonded to 2 H, C and Zn; its sort is unchecked against measurements", "r²SCAN": 289.59, "HSE06": 289.57, "PBEsol": 289.69}, {"member": "diamond(111), with one H on each top C atom", "note": "1s of C in C2H5Zn, bonded to 2 H, C and Zn; its sort is unchecked against measurements", "r²SCAN": 287.91, "HSE06": 287.94, "PBEsol": 288.03}, {"member": "hydroxylated anatase TiO₂(001), with 4.7 terminal OH per nm²", "note": "1s of C in C2H5Zn, bonded to 2 H, C and Zn; its sort is unchecked against measurements", "r²SCAN": 288.89, "HSE06": 288.87, "PBEsol": 289.06}, {"member": "hydroxylated bixbyite Y₂O₃(111), with 3.1 bridging OH per nm²", "note": "1s of C in C2H5Zn, bonded to 2 H, C and Zn; its sort is unchecked against measurements", "r²SCAN": 288.04, "HSE06": 288.04, "PBEsol": 288.2}, {"member": "hydroxylated hexagonal La₂O₃(0001), with 10.0 OH per nm²", "note": "1s of C in C2H5Zn, bonded to 2 H, C and Zn; its own record has a doubt; its sort is unchecked against measurements. Its energy was slow to settle, as La₂O₃'s is without a hole too.", "r²SCAN": 287.45, "HSE06": 287.48, "PBEsol": 287.56}, {"member": "hydroxylated monoclinic HfO₂(-111), with 2.3 terminal OH and 2.3 bridging OH per nm²", "note": "1s of C in C2H5Zn, bonded to 2 H, C and Zn; its sort is unchecked against measurements", "r²SCAN": 288.67, "HSE06": 288.67, "PBEsol": 288.81}, {"member": "hydroxylated monoclinic HfO₂(-111), with 2.3 terminal OH, 2.3 bridging OH and 2.3 H₂O per nm²", "note": "1s of C in C2H5Zn, bonded to 2 H, C and Zn; its sort is unchecked against measurements", "r²SCAN": 288.53, "HSE06": 288.54, "PBEsol": 288.66}, {"member": "hydroxylated monoclinic HfO₂(001), with 7.6 bridging OH per nm²", "note": "1s of C in C2H5Zn, bonded to 2 H, C and Zn; its sort is unchecked against measurements", "r²SCAN": 288.43, "HSE06": 288.43, "PBEsol": 288.56}, {"member": "hydroxylated monoclinic ZrO₂(-111), with 2.3 terminal OH, 2.3 bridging OH and 2.3 H₂O per nm²", "note": "1s of C in C2H5Zn, bonded to 2 H, C and Zn; its own record has a doubt; its sort is unchecked against measurements", "r²SCAN": 288.48, "HSE06": 288.5, "PBEsol": 288.62}, {"member": "hydroxylated rutile SnO₂(110), with 4.7 terminal OH and 4.7 bridging OH per nm²", "note": "1s of C in C2H5Zn, bonded to 2 H, C and Zn; its sort is unchecked against measurements", "r²SCAN": 288.79, "HSE06": 288.77, "PBEsol": 288.94}, {"member": "hydroxylated wurtzite ZnO(0001), with 5.6 bridging OH per nm²", "note": "1s of C in C2H5Zn, bonded to 2 H, C and Zn; its own record has a doubt; its sort is unchecked against measurements", "r²SCAN": 287.17, "HSE06": 287.21, "PBEsol": 287.29}, {"member": "hydroxylated wurtzite ZnO(10-10), with 3.0 terminal OH, 3.0 bridging OH and 3.0 H₂O per nm²", "note": "1s of C in C2H5Zn, bonded to 2 H, C and Zn; its sort is unchecked against measurements", "r²SCAN": 288.47, "HSE06": 288.53, "PBEsol": 288.56}, {"member": "hydroxylated α-Al₂O₃(0001), with 15.3 bridging OH per nm²", "note": "1s of C in C2H5Zn, bonded to 2 H, C and Zn; its sort is unchecked against measurements", "r²SCAN": 287.94, "HSE06": 287.94, "PBEsol": 288.07}, {"member": "zinc-blende ZnS(110), with one H₂S for each top Zn, a third of them split into SH and H", "note": "1s of C in C2H5Zn, bonded to 2 H, C and Zn; its sort is unchecked against measurements", "r²SCAN": 287.46, "HSE06": 287.44, "PBEsol": 287.64}, {"member": "β-Si₃N₄(0001) with 6.0 NH₂ and 6.0 NH per nm²", "note": "1s of C in C2H5Zn, bonded to 2 H, C and Zn; its sort is unchecked against measurements", "r²SCAN": 287.45, "HSE06": 287.45, "PBEsol": 287.6}, {"member": "β-Si₃N₄(0001) with 6.0 OH and 6.0 NH per nm²", "note": "1s of C in C2H5Zn, bonded to 2 H, C and Zn; its sort is unchecked against measurements", "r²SCAN": 289.66, "HSE06": 289.64, "PBEsol": 289.8}], "agreement": {"margin": 0.1, "all methods": {"on_each_member's_sign": {"agree": 27, "disagree": 0}, "on_each_pair's_order": {"agree": 300, "disagree": 0, "too_close_to_tell": 51}}, "HSE06 against r²SCAN": {"on_each_member's_sign": {"agree": 27, "disagree": 0}, "on_each_pair's_order": {"agree": 303, "disagree": 0, "too_close_to_tell": 48}, "mean_difference": 0.00444, "mean_absolute_difference_as_percent_of_the_mean_size": 0.0, "mean_absolute_difference_in_changes_between_members_as_percent_of_their_mean_size": 3.3}, "PBEsol against r²SCAN": {"on_each_member's_sign": {"agree": 27, "disagree": 0}, "on_each_pair's_order": {"agree": 303, "disagree": 0, "too_close_to_tell": 48}, "mean_difference": 0.132, "mean_absolute_difference_as_percent_of_the_mean_size": 0.0, "mean_absolute_difference_in_changes_between_members_as_percent_of_their_mean_size": 4.0}}}, {"quantity": "shift from the substrate's own line, of a surface atom that the species has changed, in eV", "methods_and_checks": ["Plane-wave PAW DFT in VASP 6.6.1, as the difference of total energies with and without a core hole, corrected on a surface for the hole's periodic images. Each functional takes the same structure, which r²SCAN+rVV10 in our DFT code relaxed, mostly from a learned potential's proposal. Each element's binding energies are tied to one measured line, so the functionals' agreement on their size shows little, and it's their changes between members that test them. The runs have a frozen core, and on our test molecules r²SCAN's 2p shifts of Al, Si, P and S were on average 6 to 7% larger than all-electron PySCF's, by up to 0.6 eV, and some metals' were off by as large a share or more. A small shift whose initial- and final-state parts nearly cancel can be off by a larger one. A member with unlike atoms of an element gives the sort that its note names. Unless the quantity names an element, that atom can be of another element from one member to the next, as the one that binds comes first. Outside metals each face has its own zero, its vacuum level, so a change of binding energy between faces includes that of their potentials, and spectra wouldn't show it as it stands. Members can differ in their site and coverage, and their own records have the known errors."], "members": [{"member": "AlN(10-10), with one NH₂ on each top Al and one H on each top N", "note": "1s of surface N bonded to 3 Al, and to Zn of the species; its sort is unchecked against measurements", "r²SCAN": -0.16, "HSE06": -0.16, "PBEsol": -0.12}, {"member": "Ge(100)-(2×1), with one H on each dimer atom", "note": "3d5/2 of surface Ge bonded to 3 Ge, and to Zn of the species; its sort is unchecked against measurements", "r²SCAN": -0.2, "HSE06": -0.19, "PBEsol": -0.17}, {"member": "Si₀.₅Ge₀.₅(100)-(2×1), with one H on each dimer atom", "note": "2p3/2 of surface Si bonded to 2 Si and Ge, and to Zn of the species; its sort is unchecked against measurements", "r²SCAN": -0.23, "HSE06": -0.23, "PBEsol": -0.2}, {"member": "TiN(111), with a full layer of NH in the places of the next N", "note": "1s of surface N bonded to 3 Ti, and to Zn of the species; its sort is unchecked against measurements", "r²SCAN": -1.18, "RPBE": -1.17, "PBEsol": -1.17}, {"member": "amorphous Al₂O₃ with 7.2 OH per nm²", "note": "1s of surface O bonded to H and Al, and to Zn of the species; its sort is unchecked against measurements", "r²SCAN": 1.62, "HSE06": 1.65, "PBEsol": 1.61}, {"member": "amorphous HfO₂ with 6.7 OH per nm²", "note": "1s of surface O bonded to 2 Hf, and to Zn of the species; its sort is unchecked against measurements", "r²SCAN": 0.2, "HSE06": 0.2, "PBEsol": 0.16}, {"member": "amorphous InGaZnO₄ with 6.9 OH per nm²", "note": "1s of surface O bonded to Ga and In, and to Zn of the species; its sort is unchecked against measurements", "r²SCAN": 0.59, "HSE06": 0.61, "PBEsol": 0.6}, {"member": "chlorinated α-Al₂O₃(0001), with 5.1 terminal Cl and 5.1 bridging OH per nm²", "note": "1s of surface O bonded to 3 Al, and to Zn of the species; its sort is unchecked against measurements", "r²SCAN": -0.04, "HSE06": -0.01, "PBEsol": -0.04}, {"member": "diamond(111), with one H on each top C atom", "note": "1s of surface C bonded to 3 C, and to Zn of the species; its sort is unchecked against measurements", "r²SCAN": -0.88, "HSE06": -0.87, "PBEsol": -0.8}, {"member": "hydroxylated anatase TiO₂(001), with 4.7 terminal OH per nm²", "note": "1s of surface O bonded to Ti, and to Zn of the species; its sort is unchecked against measurements", "r²SCAN": 0.0, "HSE06": -0.1, "PBEsol": 0.08}, {"member": "hydroxylated bixbyite Y₂O₃(111), with 3.1 bridging OH per nm²", "note": "1s of surface O bonded to 3 Y, and to Zn of the species; the mean of 1 at 0.06 and 1 at 0.61 in r²SCAN; its sort is unchecked against measurements", "r²SCAN": 0.33, "HSE06": 0.36, "PBEsol": 0.29}, {"member": "hydroxylated hexagonal La₂O₃(0001), with 10.0 OH per nm²", "note": "1s of surface O bonded to H and 2 La, and to Zn of the species; its own record has a doubt; its sort is unchecked against measurements. Its energy was slow to settle, as La₂O₃'s is without a hole too.", "r²SCAN": 2.86, "HSE06": 2.91, "PBEsol": 2.61}, {"member": "hydroxylated monoclinic HfO₂(-111), with 2.3 terminal OH and 2.3 bridging OH per nm²", "note": "1s of surface O bonded to 2 Hf, and to Zn of the species; its sort is unchecked against measurements", "r²SCAN": -0.06, "HSE06": -0.07, "PBEsol": -0.06}, {"member": "hydroxylated monoclinic HfO₂(-111), with 2.3 terminal OH, 2.3 bridging OH and 2.3 H₂O per nm²", "note": "1s of surface O bonded to H and Hf, and to Zn of the species; the mean of 1 at 1.26 and 1 at 1.58 in r²SCAN; its sort is unchecked against measurements", "r²SCAN": 1.42, "HSE06": 1.41, "PBEsol": 1.29}, {"member": "hydroxylated monoclinic HfO₂(001), with 7.6 bridging OH per nm²", "note": "1s of surface O bonded to 2 Hf, and to Zn of the species; its sort is unchecked against measurements", "r²SCAN": -0.45, "HSE06": -0.48, "PBEsol": -0.43}, {"member": "hydroxylated monoclinic ZrO₂(-111), with 2.3 terminal OH, 2.3 bridging OH and 2.3 H₂O per nm²", "note": "1s of surface O bonded to H and Zr, and to Zn of the species; the mean of 1 at 1.40 and 1 at 1.71 in r²SCAN; its own record has a doubt; its sort is unchecked against measurements", "r²SCAN": 1.56, "HSE06": 1.54, "PBEsol": 1.43}, {"member": "hydroxylated rutile SnO₂(110), with 4.7 terminal OH and 4.7 bridging OH per nm²", "note": "1s of surface O bonded to 2 Sn, and to Zn of the species; its sort is unchecked against measurements", "r²SCAN": -0.23, "HSE06": -0.26, "PBEsol": -0.12}, {"member": "hydroxylated wurtzite ZnO(0001), with 5.6 bridging OH per nm²", "note": "1s of surface O bonded to 3 Zn, and to Zn of the species; its own record has a doubt; its sort is unchecked against measurements. Its polar slab has a field that, by a PBEsol test of one ending, lowers the top's lines against the substrate's own by roughly 0.2 eV, which can be most of a shift.", "r²SCAN": -0.71, "HSE06": -0.66, "PBEsol": -0.69}, {"member": "hydroxylated wurtzite ZnO(10-10), with 3.0 terminal OH, 3.0 bridging OH and 3.0 H₂O per nm²", "note": "1s of surface O bonded to 3 Zn, and to Zn of the species; its sort is unchecked against measurements", "r²SCAN": 0.23, "HSE06": 0.25, "PBEsol": 0.24}, {"member": "hydroxylated α-Al₂O₃(0001), with 15.3 bridging OH per nm²", "note": "1s of surface O bonded to 2 Al, and to Zn of the species; its sort is unchecked against measurements", "r²SCAN": -0.79, "HSE06": -0.78, "PBEsol": -0.71}, {"member": "zinc-blende ZnS(110), with one H₂S for each top Zn, a third of them split into SH and H", "note": "2p3/2 of surface S bonded to 3 Zn, and to Zn of the species; its sort is unchecked against measurements", "r²SCAN": -0.02, "HSE06": -0.02, "PBEsol": 0.0}, {"member": "β-Si₃N₄(0001) with 6.0 NH₂ and 6.0 NH per nm²", "note": "1s of surface N bonded to 2 Si, and to Zn of the species; its sort is unchecked against measurements", "r²SCAN": -0.68, "HSE06": -0.67, "PBEsol": -0.59}], "agreement": {"margin": 0.1, "all methods": {"on_each_member's_sign": {"agree": 18, "disagree": 0, "too_close_to_tell": 4}, "on_each_pair's_order": {"agree": 206, "disagree": 0, "too_close_to_tell": 25}}, "PBEsol against r²SCAN": {"on_each_member's_sign": {"agree": 18, "disagree": 0, "too_close_to_tell": 4}, "on_each_pair's_order": {"agree": 208, "disagree": 0, "too_close_to_tell": 23}, "mean_difference": 0.00136, "mean_absolute_difference_as_percent_of_the_mean_size": 8.5, "mean_absolute_difference_in_changes_between_members_as_percent_of_their_mean_size": 8.3}, "HSE06 against r²SCAN": {"on_each_member's_sign": {"agree": 17, "disagree": 0, "too_close_to_tell": 4}, "on_each_pair's_order": {"agree": 189, "disagree": 0, "too_close_to_tell": 21}, "mean_difference": 0.00333, "mean_absolute_difference_as_percent_of_the_mean_size": 3.5, "mean_absolute_difference_in_changes_between_members_as_percent_of_their_mean_size": 3.4}}}, {"quantity": "Zn 2p3/2 binding energy from the Fermi level, in eV", "methods_and_checks": ["Plane-wave PAW DFT in VASP 6.6.1, as the difference of total energies with and without a core hole, corrected on a surface for the hole's periodic images. Each functional takes the same structure, which r²SCAN+rVV10 in our DFT code relaxed, mostly from a learned potential's proposal. Each element's binding energies are tied to one measured line, so the functionals' agreement on their size shows little, and it's their changes between members that test them. The runs have a frozen core, and on our test molecules r²SCAN's 2p shifts of Al, Si, P and S were on average 6 to 7% larger than all-electron PySCF's, by up to 0.6 eV, and some metals' were off by as large a share or more. A small shift whose initial- and final-state parts nearly cancel can be off by a larger one. A member with unlike atoms of an element gives the sort that its note names. Unless the quantity names an element, that atom can be of another element from one member to the next, as the one that binds comes first. Outside metals each face has its own zero, its vacuum level, so a change of binding energy between faces includes that of their potentials, and spectra wouldn't show it as it stands. Members can differ in their site and coverage, and their own records have the known errors."], "members": [{"member": "TiN(111), with a full layer of NH in the places of the next N", "note": "2p3/2 of Zn in C2H5Zn, bonded to C, and to 3 N of the surface; its own record has a doubt; its sort is unchecked against measurements. With a hole in every cell the work function is under 2 eV, so the species probably draws too many electrons.", "r²SCAN": 1021.82, "RPBE": 1021.7, "PBEsol": 1021.69}, {"member": "TiN(111), with a full layer of O in the places of the next N, and H on one O in three", "note": "2p3/2 of Zn in C2H5Zn, bonded to C, and to 3 O of the surface; its sort is unchecked against measurements", "r²SCAN": 1022.41, "RPBE": 1022.26, "PBEsol": 1022.23}], "agreement": {"margin": 0.1, "all methods": {"on_each_member's_sign": {"agree": 2, "disagree": 0}, "on_each_pair's_order": {"agree": 1, "disagree": 0}}, "RPBE against r²SCAN": {"on_each_member's_sign": {"agree": 2, "disagree": 0}, "on_each_pair's_order": {"agree": 1, "disagree": 0}, "mean_difference": -0.135, "mean_absolute_difference_as_percent_of_the_mean_size": 0.0, "mean_absolute_difference_in_changes_between_members_as_percent_of_their_mean_size": 5.1}, "PBEsol against r²SCAN": {"on_each_member's_sign": {"agree": 2, "disagree": 0}, "on_each_pair's_order": {"agree": 1, "disagree": 0}, "mean_difference": -0.155, "mean_absolute_difference_as_percent_of_the_mean_size": 0.0, "mean_absolute_difference_in_changes_between_members_as_percent_of_their_mean_size": 8.5}}}, {"quantity": "C 1s binding energy from the Fermi level, in eV", "methods_and_checks": ["Plane-wave PAW DFT in VASP 6.6.1, as the difference of total energies with and without a core hole, corrected on a surface for the hole's periodic images. Each functional takes the same structure, which r²SCAN+rVV10 in our DFT code relaxed, mostly from a learned potential's proposal. Each element's binding energies are tied to one measured line, so the functionals' agreement on their size shows little, and it's their changes between members that test them. The runs have a frozen core, and on our test molecules r²SCAN's 2p shifts of Al, Si, P and S were on average 6 to 7% larger than all-electron PySCF's, by up to 0.6 eV, and some metals' were off by as large a share or more. A small shift whose initial- and final-state parts nearly cancel can be off by a larger one. A member with unlike atoms of an element gives the sort that its note names. Unless the quantity names an element, that atom can be of another element from one member to the next, as the one that binds comes first. Outside metals each face has its own zero, its vacuum level, so a change of binding energy between faces includes that of their potentials, and spectra wouldn't show it as it stands. Members can differ in their site and coverage, and their own records have the known errors."], "members": [{"member": "TiN(111), with a full layer of NH in the places of the next N", "note": "1s of C in C2H5Zn, bonded to 2 H, C and Zn; its own record has a doubt; its sort is unchecked against measurements. With a hole in every cell the work function is under 2 eV, so the species probably draws too many electrons.", "r²SCAN": 284.73, "RPBE": 284.65, "PBEsol": 284.75}, {"member": "TiN(111), with a full layer of O in the places of the next N, and H on one O in three", "note": "1s of C in C2H5Zn, bonded to 2 H, C and Zn; its own record has a doubt; its sort is unchecked against measurements. With a hole in every cell the work function is under 2 eV, so the species probably draws too many electrons.", "r²SCAN": 284.6, "RPBE": 284.63, "PBEsol": 284.67}], "agreement": {"margin": 0.1, "all methods": {"on_each_member's_sign": {"agree": 2, "disagree": 0}, "on_each_pair's_order": {"agree": 0, "disagree": 0, "too_close_to_tell": 1}}, "RPBE against r²SCAN": {"on_each_member's_sign": {"agree": 2, "disagree": 0}, "on_each_pair's_order": {"agree": 0, "disagree": 0, "too_close_to_tell": 1}, "mean_difference": -0.025, "mean_absolute_difference_as_percent_of_the_mean_size": 0.0, "mean_absolute_difference_in_changes_between_members_as_percent_of_their_mean_size": 84.6}, "PBEsol against r²SCAN": {"on_each_member's_sign": {"agree": 2, "disagree": 0}, "on_each_pair's_order": {"agree": 0, "disagree": 0, "too_close_to_tell": 1}, "mean_difference": 0.045, "mean_absolute_difference_as_percent_of_the_mean_size": 0.0, "mean_absolute_difference_in_changes_between_members_as_percent_of_their_mean_size": 38.5}}}]}